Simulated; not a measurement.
{"material": "amorphous Ti₀.₆Y₀.₄O₁.₈ on GaN", "family": "amorphous insulators on GaN and silicon carbide", "design": {"channel": "GaN", "host": "Ti", "guest": "Y", "share": 0.4, "nitrogen": 0}, "what": "band alignment of amorphous Ti₀.₆Y₀.₄O₁.₈ on GaN(0001)", "method": "The line-up is the mean of 10 stacks in r²SCAN, and the insulator's edges are the median of 6 vibrating cells in dielectric-dependent PBE0. All were quenched with the learned potential PET-MAD. The channel's edges are HSE06's, with spin–orbit coupling. The code is our DFT code, but for the channel's lattice and spin–orbit shift and the permittivity, which are VASP's. The interfaces are abrupt, with no interlayer. A stack has a gap if r²SCAN gives it over 0.3 eV at its one k-point. The others are averaged in, and the barriers are unsound if they are the majority. The optical permittivity is from r²SCAN in VASP.", "check_against_measurements": {"summary": "Barriers for holes were compared with 18 photoemission values from three groups, mostly of simple oxides on GaN. A change of insulator within one group's values was 0.63 eV off, against 1.03 eV for predicting no change, but among the metal oxides alone it was hardly better than predicting no change. Barriers for electrons failed the same check (1.6 eV off, no better than no change), and oxynitrides, the interface's own dipole and the other properties are unchecked.", "properties": {"barrier for holes": {"bar": "missed, with an error in a change of 0.63 eV, where 0.5 was allowed and predicting no change gives 1.03", "least_change_taken_as_resolved": "0.65 eV"}}, "failed": {"barrier for electrons": "an error in a change of 1.63 eV, against a bar of 0.50 and 1.60 for predicting no change"}}, "known_limit": "Against 12 measured cases on GaN and SiC, ten of this method's conduction edges were within about 0.8 eV, as often high as low. MgO's was about 3 eV too low, and that of an oxide of Al and Ti 1.5 eV too high. So a change in the barrier for electrons between insulators was no better than predicting none.", "caveats": ["By our own rule, a cell is partly crystallised if its cations' strongest Bragg peak is over half a perfect crystal's. Glassy ones have 0.15 to 0.4 of it, and some lie between.", "The hybrid's gaps of these glasses can miss those of real films by about 2 eV either way. Silica's is 9.9 eV against a measured 8.9 (Afanas'ev and Stesmans, 2000), and MgO's barriers on GaN are 2.3 eV for holes and 0.1 for electrons, against a measured 1.2 and 2.8 (Supardan and colleagues, 2019)."], "against_photoemission": "This very pair wasn't compared. In the check's TiO₂ on GaN, the insulator's conduction edge over the channel's valence edge is 0.53 eV above one group's measured value, and the barrier for holes is 0.34 eV above one group's measured value. This design may miss by another amount.", "percent_of_stacks_with_a_gap": 100.0, "channel_gap_ev": 3.154, "values": {"electron_barrier_ev": 1.035, "hole_barrier_ev": 0.899, "insulator_gap_ev": 5.088, "density_g_cm3": 4.267, "optical_permittivity": 4.415}, "standard_errors_of_sampling": {"electron_barrier_ev": 0.104, "hole_barrier_ev": 0.068, "insulator_gap_ev": 0.092, "density_g_cm3": 0.031, "optical_permittivity": 0.033}, "partly_crystallised_but_counted_with_the_rest": {"stacks": "0 of 10", "cells_of_the_glass": "0 of 6"}, "definitions": "The barrier for holes is the channel's valence edge less the insulator's, and that for electrons is the insulator's conduction edge less the channel's. By our own rule, the glass's valence edge passes over one filled level for every 20 anions, which in oxides usually puts it 0.2 to 0.7 eV under the highest, and with nitrogen can put it further. Its conduction edge passes over up to as many empty levels that are spread over fewer than ten atoms.", "run_times": ["r²SCAN and HSE06 on the channel's crystal in our DFT code (4 atoms): 11 s on 16 vCPUs (Intel Xeon).", "melt, quench and vibrations of the glass with PET-MAD, 6 runs (98 atoms): 1,936 to 2,183 s each on 4 vCPUs (AMD EPYC).", "r²SCAN relaxation of the glass in our DFT code, 6 runs (98 atoms): 217 to 572 s each on 16 vCPUs (AMD EPYC, Intel Xeon).", "levels of the glass in our DFT code, once with HSE06 and twice with dielectric-dependent PBE0, 6 runs (98 atoms): 278 to 451 s each on 16 vCPUs (AMD EPYC).", "melt and quench of the insulator on the channel with PET-MAD, 10 runs (289 atoms): 900 to 3,690 s each on 16 vCPUs (AMD EPYC, Intel Xeon).", "r²SCAN relaxation of the stack in our DFT code, 10 runs (379 atoms): 328 to 873 s each on 16 vCPUs (AMD EPYC, Intel Xeon)."]}